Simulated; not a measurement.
{"formula": "SrCaTi2O6", "space_group": "Pmc2_1", "property": "point defect", "of": {"defect": "Ti vacancy"}, "method": {"name": "r²SCAN supercell at one k-point, searched from several starting structures in PBEsol, corrected for its size, and set against HSE06's band edges", "program": "VASP 6.6.1, with our DFT code for the band edges and the permittivity, and pydefect 0.10.1 for the correction"}, "notes": ["Charges from +2 to −4 were calculated, in a supercell of 80 atoms whose images lie 10.9 Å apart. There, at one mean-value k-point, away from Γ, VASP relaxed 72 defect structures with PBEsol, and then, with r²SCAN, the best at each charge that the defect held. A relaxation stops, often at its first step in the second functional, once it is predicted to gain under 4 meV more in the first or 8 meV in the second, and that gain is counted. One that runs out of steps may have up to 50 meV left. The size correction (after Kumagai and Oba) uses a static permittivity of 70 to over 200 by axis.", "At a charge of −2 or above, the vacancy's holes can bond the anions around it in many ways. So further starting structures brought those anions together, or moved one towards the empty site. The most promising new structures, if any, were also relaxed in r²SCAN, and count where it finds them clearly lower. A still lower one isn't ruled out.", "The remaining notes are on the crystal's structure and ground state.", "The gap in r²SCAN is typically 20 to 30% too narrow, by our tests."], "caution": "Some of these results are doubtful; see the notes after them.", "values": {"host_band_gap_eV": 3.88, "stable_charges": [2, 1, 0, -4], "transition_levels": [{"charges": "+2/+1", "above_valence_band_eV": 1.26, "below_conduction_band_eV": 2.62}, {"charges": "+1/0", "above_valence_band_eV": 1.26, "below_conduction_band_eV": 2.62}, {"charges": "0/-4", "above_valence_band_eV": 1.43, "below_conduction_band_eV": 2.44}], "formation_energy_with_fermi_level_at_valence_band_top_eV": {"+2": 2.77, "+1": 4.03, "0": 5.29, "-1": 6.93, "-2": 8.81, "-4": 11.03}, "formation_energy_with_fermi_level_in_mid_gap_eV": 3.28, "growth_for_these_energies": {"favours_the_defect": "most", "chemical_potentials_from_elements_at_0_K_eV": {"Ti": -8.57}, "in_equilibrium_with": ["the phases into which the crystal would decompose, in its place", "O₂ gas at 1000 K and 1 bar", "solid CaTiO₃ from the Materials Project", "solid Ca₂TiO₄ (structure by analogy)"]}, "opposite_growth": {"chemical_potentials_from_elements_at_0_K_eV": {"Ti": -0.45}, "in_equilibrium_with": ["the phases into which the crystal would decompose, in its place", "solid CaTiO₃ from the Materials Project", "solid Ca₂TiO₄ (structure by analogy)", "solid TiO from the Materials Project"], "adds_to_formation_energy_eV": 8.12}, "unpaired_electrons": {"+2": 0, "+1": 1, "0": 0, "-4": 0}}, "structure": {"cell": {"a": 7.712, "b": 5.474, "c": 5.499}, "sites": [["Sr", "2a", 0, 0.2512, 0], ["Ca", "2b", 0.5, 0.2449, 0.0496], ["Ti", "4c", 0.255, 0.2541, 0.5239], ["O", "2a", 0, 0.2049, 0.5101], ["O", "2b", 0.5, 0.3168, 0.4894], ["O", "4c", 0.2286, 0.4738, 0.2286], ["O", "4c", 0.287, 0.0289, 0.783]], "relaxed_in": "r²SCAN", "starting_structure": "a calculated one from the Alexandria database"}, "ground_state": {"method": "r²SCAN", "program": "our DFT code", "energy_above_hull_meV_per_atom": 13, "magnetic_order": "none"}, "notes_on_the_results": {"notes": ["Aligned by the mean electrostatic potential, HSE06's valence-band top lies 0.70 eV below r²SCAN's, and its conduction-band bottom 0.43 eV above r²SCAN's, whose gap is 2.74 eV with the supercell's settings. Unless it is said below, a deep level stays put while those edges move, so its depth changes by that edge's shift.", "The level (0/−4) takes more than one electron at once (negative U), and there the charge −1 lies 0.20 eV higher, −2 lies 0.65 eV higher and −3 lies 0.43 eV higher with its hole self-trapped (and its self-interaction taken out).", "At a charge of −4, its 6 nearest O (at first 1.88 to 2.05 Å away) move about 0.15 Å outwards. At a charge of 0, one O atom nearby moves 1.7 Å, and then has 2 O at 1.45 to 1.48 Å. At a charge of +1, with one unpaired electron and 78% of the atoms' spin on three O, one O atom nearby moves 1.4 Å towards the site, and then has 2 O at 1.37 Å. At a charge of +2, one O atom nearby moves 1.8 Å, into the empty site, and then has 2 O at 1.40 to 1.54 Å, while one other O atom moves 1.1 Å, and 4 atoms have between them formed 3 O–O bonds of 1.40 to 1.54 Å.", "At a charge of −2 it or the atoms near it can rearrange, but the best such structure that was found misses being stable by 0.65 eV where it comes nearest: one O atom nearby moves 1.0 Å, and then has 1 O at 1.49 Å.", "These energies put the crystal 13 meV per atom above its competing phases of other formulas, which is within the functional's error, so it is taken as level with them, which narrows the chemical potentials' range or fixes them.", "At a charge of 0 the defect can capture an electron from the conduction-band bottom, which frees 2.24 eV. Its luminescence isn't settled, since with the atoms held the charge of −1 didn't stay on the defect, so these numbers are only for information. The atoms then rearrange, by 11.0 amu^½ Å in mass-weighted distance, and give 2.34 eV to phonons, which is more than that, so it gives off no light. Of that relaxation, 0.20 eV is the correction for the cell's size, mostly for the ions' polarisation beyond it. The motion and its forces are only those within the cell. An atom moves by 1.5 Å or more, so that distance is too long if a like site lies nearer. By the forces that set off that motion, the phonons' mean energy is 10 meV, and so the Huang–Rhys factor is 239. The two states' parabolas cross 0.00 eV up, which is the classical barrier to capture without light. Any error in HSE06's gap passes into these energies. This capture is at the level (0/−1), 1.63 eV above the valence-band top and 2.24 eV below the conduction-band bottom. That isn't among the levels above, since the state at a charge of −1 misses being stable by 0.20 eV where it comes nearest. In that state, with one unpaired electron and 87% of the atoms' spin on two O, one O atom nearby moves 1.1 Å, and then has 1 O at 1.35 Å.", "With the Fermi level at the valence-band top, the formation energy is 10.03 eV at a charge of −3. By these runs that charge is never stable.", "O₂ is taken as no richer than at 1000 K and 1 bar, and all else is at 0 K. With the Fermi level less than 1.12 eV below the conduction-band bottom its energy is below zero, so it would form until it had pushed the Fermi level back.", "The charge +1 is stable by only 0.01 eV, which is within this method's error, so it may not be stable at all. Only the nearest neighbours are listed, so longer bonds may be left out. In such a compound of Ti, HSE06's gap may be too wide as well as too narrow, and the levels' depths err with it. The edges' error also passes into the formation energies of charged states, and of those with a shallow or localised carrier."], "on_the_method": {"known_error": "This sort of defect wasn't checked systematically, but donors' levels deeper than 0.1 eV were 0.4 eV from measured ones on average, and anion vacancies' 0.6 eV; formation energies were 0.5 eV off for Schottky and Frenkel pairs, nearly all in halides, and a like calculation of neutral oxygen vacancies was 0.8 eV off."}}, "run_times": {"this_property": ["Our DFT code, r²SCAN single point (20 atoms, 36 k-points): 14 s on 4 vCPUs (Intel Xeon).", "Our DFT code, HSE06 single point with band energies (20 atoms, 54 k-points, bands at 1 k-point): 71 s on 16 vCPUs (Intel Xeon).", "Our DFT code, r²SCAN single point with band energies (20 atoms, 96 k-points, bands at 4 k-points): 16 s on 4 vCPUs (Intel Xeon).", "Our DFT code, r²SCAN DFPT Γ-point phonons, permittivity and Born charges with their ground state (20 atoms, 72 k-points, further k-points of its own for the field's response): 68 s on 16 vCPUs (AMD EPYC).", "Our DFT code, r²SCAN DFPT Γ-point phonons with their ground state (20 atoms, 240 k-points): 2.2 min on 16 vCPUs (AMD EPYC).", "pydefect, finite-size charge corrections, 71 runs: 2 to 5 s each on 4 vCPUs, summing to 2.9 min.", "Its runs, timed or not, include those on the perfect crystal, and any on an element, but not those behind its hull of competing phases."]}}